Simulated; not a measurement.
{"formula": "Sr2ZnN2", "space_group": "I4/mmm", "property": "point defect", "of": {"defect": "C on N's site"}, "method": {"name": "HSE06 supercell at one k-point, with the atoms held where r²SCAN left them after a search in PBEsol, and corrected for its size", "program": "VASP 6.6.1, with our DFT code for the band gap and the permittivities, and pydefect 0.10.1 for the correction", "known_error": "Only two deep acceptors' levels were checked, which were 0.06 and 0.13 eV deeper than measured."}, "notes": ["Charges from +1 to −1 were calculated, in a supercell of 60 atoms whose images lie 10.9 Å apart. There, at one mean-value k-point, away from Γ, VASP relaxed eight defect structures with PBEsol, and then, with r²SCAN, the best at each charge that the defect held. A relaxation stops, often at its first step in the second functional, once it is predicted to gain under 4 meV more in the first or 8 meV in the second, and that gain is counted. One that runs out of steps may have up to 50 meV left. The size correction (after Kumagai and Oba) uses a static permittivity of 15.4.", "Each charge's spin was chosen at a k-point that splits degenerate levels, and in PBEsol unless another came close there, so a higher one may be the true one. Only the nearest neighbours are listed, so longer bonds may be left out.", "The remaining notes are on the crystal's structure and ground state.", "The gap in r²SCAN is typically 20 to 30% too narrow, by our tests."], "structure": {"cell": {"a": 3.853, "c": 12.773}, "sites": [["Sr", "4e", 0, 0, 0.3415], ["Zn", "2a", 0, 0, 0], ["N", "4e", 0, 0, 0.1425]], "relaxed_in": "r²SCAN", "starting_structure": "a measured one from the Crystallography Open Database"}, "values": {"host_band_gap_eV": 1.67, "stable_charges": [1, 0, -1], "transition_levels": [{"charges": "+1/0", "above_valence_band_eV": 0.42, "below_conduction_band_eV": 1.25}, {"charges": "0/-1", "above_valence_band_eV": 1.05, "below_conduction_band_eV": 0.63}]}, "ground_state": {"method": "r²SCAN", "program": "our DFT code", "energy_above_hull_meV_per_atom": 0, "magnetic_order": "none"}, "notes_on_the_results": {"notes": ["VASP then ran HSE06 on four of the defect's structures and on the perfect cell, with the atoms held. Those are the states that were stable in r²SCAN or might become so, and the hybrid hasn't tested any other charge. The valence-band top is the perfect cell's highest level, moved by r²SCAN's step from its k-point to the true top, and the gap of 1.7 eV is HSE06's by our DFT code.", "As the Fermi level rises through the gap, the defect's charge goes from +1 to 0, then −1. (+1/0) lies 0.42 eV above the valence-band top and 1.25 eV below the conduction-band bottom. (0/−1) lies 1.05 eV above the valence-band top and 0.63 eV below the conduction-band bottom.", "Counting from the valence-band top, the study from r²SCAN's energies, in the same gap, has (+1/0) at 0.62 eV; (0/−1) at 1.11 eV. Not all of that study's levels are settled.", "At a charge of −1, it has 1 Zn at 1.84 Å and 2 Sr at 2.68 to 2.75 Å, where N had 1 Zn at 1.82 Å and 2 Sr at 2.54 to 2.73 Å. At a charge of 0, with one unpaired electron and 61% of the atoms' spin on one C, it has 1 Zn at 1.87 Å and 3 Sr at 2.69 to 2.78 Å, where N had 1 Zn at 1.82 Å and 3 Sr at 2.54 to 2.73 Å. At a charge of +1, with two unpaired electrons and 55% of the atoms' spin on one C, it has 1 Zn at 1.88 Å and 1 Sr at 2.71 Å, where N had 1 Zn at 1.82 Å and 1 Sr at 2.54 Å."]}, "run_times": {"this_property": ["Our DFT code, r²SCAN single point (5 atoms, 100 k-points): 5 s on 4 vCPUs (AMD EPYC).", "Our DFT code, HSE06 single point with band energies (5 atoms, 147 k-points, bands at 3 k-points): 39 s on 16 vCPUs (AMD EPYC).", "Our DFT code, r²SCAN single point with band energies (5 atoms, 243 k-points, bands at 4 k-points): 7 s on 4 vCPUs (AMD EPYC).", "Our DFT code, r²SCAN DFPT Γ-point phonons, permittivity and Born charges with their ground state (5 atoms, 243 k-points, further k-points of its own for the field's response): 18 s on 16 vCPUs (AMD EPYC).", "pydefect, finite-size charge corrections, 16 runs: 2 to 3 s each on 4 vCPUs, summing to 39 s.", "Its runs, timed or not, include those on the perfect crystal, and the semilocal search for the defect's structures."]}}